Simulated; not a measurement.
{"formula": "Mn2Nb3VO12", "space_group": "Pc", "property": "Bader charges", "method": {"name": "r²SCAN+U (U = 1.7 eV on Mn and 1 eV on V), with Bader's analysis of the density", "program": "our DFT code", "known_error": "In our tests on over 100 crystals, our DFT code's and VASP's mean charges of an element differed by 0.01 e in the median, and by about 0.3 e at most, in perchlorates, where our DFT code's match a calculation with all the electrons."}, "notes": ["Sites are numbered by element in the order of the structure's list, and are given only where an element's atoms differ by 0.05 e or more.", "A Bader charge is not an oxidation state: in a salt it's usually smaller, and in an alloy it also counts how the atoms share the space.", "Our own script averages the atoms' charges, and gives any maximum of the density on a bond between two like atoms of a non-metal or metalloid to those atoms.", "The remaining notes are on the crystal's structure and ground state.", "In our tests on oxides of divalent Mn or Ni, the gap in r²SCAN with a U was mostly too narrow, by up to 1.8 eV.", "r²SCAN+U can choose the wrong magnetic order, or give one to a crystal that really has none."], "caution": "The crystal's structure or ground state is in some doubt; see the notes after the results.", "values": {"mean_charges_e": {"Mn": 1.64, "Nb": 2.84, "V": 2.35, "O": -1.18}, "charges_of_unlike_sites_e": {"O1": -1.12, "O2": -1.17, "O3": -1.23, "O4": -1.15, "O5": -1.25, "O6": -1.17, "O7": -1.17, "O8": -1.21, "O9": -1.23, "O10": -1.2, "O11": -1.25, "O12": -1.01}, "mean_basin_volumes_Å3": {"Mn": 9.6, "Nb": 9.3, "V": 6.6, "O": 12.7}}, "structure": {"cell": {"a": 5.011, "b": 14.291, "c": 5.754, "beta": 90.25}, "sites": [["Mn", "2a", 0, 0.2442, 0], ["Mn", "2a", 0.4949, 0.2437, 0.6364], ["Nb", "2a", 0.0051, 0.4104, 0.5025], ["Nb", "2a", 0.4891, 0.0834, 0.1425], ["Nb", "2a", 0.5058, 0.41, 0.1309], ["V", "2a", 0.9855, 0.0877, 0.5018], ["O", "2a", 0.1466, -0.0003, 0.1713], ["O", "2a", 0.1542, 0.3284, 0.703], ["O", "2a", 0.1849, 0.3464, 0.2186], ["O", "2a", 0.2844, 0.1472, 0.4174], ["O", "2a", 0.3314, 0.4948, 0.442], ["O", "2a", 0.3498, 0.1663, 0.9356], ["O", "2a", 0.6563, 0.3283, 0.9308], ["O", "2a", 0.6608, 0.0093, 0.4513], ["O", "2a", 0.6838, 0.3458, 0.4175], ["O", "2a", 0.8067, 0.1495, 0.2257], ["O", "2a", 0.8315, 0.4943, 0.1925], ["O", "2a", 0.851, 0.1611, 0.6928]], "relaxed_in": "r²SCAN+U (U = 1.7 eV on Mn and 1 eV on V)", "starting_structure": "a calculated one from the Open Quantum Materials Database"}, "ground_state": {"method": "r²SCAN+U", "program": "our DFT code", "energy_above_hull_meV_per_atom": 8, "magnetic_order": "ferromagnetic", "kind_of_order_is_decided_in_this_method": false}, "notes_on_the_results": {"notes": ["The remaining notes are on the crystal's structure and ground state.", "The magnetic order is undecided, since the lowest states are too close to rank with confidence.", "The gap depends on the order: in r²SCAN+U and on the same k-points, another state, with opposed spins and no net moment, has a gap that is 0.20 eV wider."]}, "run_times": {"this_property": ["Our DFT code, r²SCAN+U single point with Bader charges (36 atoms, 96 k-points, spin-polarised): 2.1 min on 16 vCPUs (AMD EPYC)."]}}